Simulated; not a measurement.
{"formula": "LiCoPO4", "space_group": "Pnma", "property": "dielectric response", "method": {"name": "r²SCAN+U (U = 2.3 eV on Co) finite displacements for the vibrations and the Born charges, by forces and Berry phases, and HSE06 perturbation theory for the electronic permittivity, at 0 K, in its magnetic order", "program": "dft", "known_error": "In our tests of this method on magnetic insulators in which HSE06 gave a value, most of them with a U, the electronic permittivity was typically 5% from the measured one (12 crystals, whose mean errors reached 10%), and the static one typically 7% (15, many measured at room temperature, whose mean errors reached 21%)."}, "notes": ["Perturbation theory here doesn't take r²SCAN with spin, so the electronic permittivity is HSE06's, on the same structure.", "The indices and the reflectance, at normal incidence, hold well below the gap and above the vibrations, and the polarisability is by Clausius and Mossotti's relation. A single permittivity is a mean over directions, and the single index and the reflectance follow from the mean electronic permittivity. The principal indices are listed lowest first, and the birefringence is their spread.", "Tensors have x along a and y in the plane of a and b, and a Born tensor is that of the atom at its site's listed position, with a row for each direction of the field. An element's sites are numbered in the structure's order.", "The listed frequencies are harmonic, at Γ and transverse, with each degenerate set given once. Stability away from Γ wasn't calculated.", "The remaining notes are on the crystal's structure and ground state.", "In our tests on oxides, the gap in r²SCAN with a U missed measured ones by 0.5 eV on average, and was about as often too wide as too narrow.", "r²SCAN+U can choose the wrong magnetic order, or give one to a crystal that really has none."], "structure": {"cell": {"a": 10.178, "b": 5.926, "c": 4.704}, "sites": [["Li", "4a", 0, 0, 0], ["Co", "4c", 0.2189, 0.25, 0.4796], ["P", "4c", 0.4049, 0.25, 0.916], ["O", "4c", 0.0454, 0.25, 0.7073], ["O", "4c", 0.402, 0.25, 0.2393], ["O", "8d", 0.1662, 0.5441, 0.2781]], "relaxed_in": "r²SCAN+U (U = 2.3 eV on Co)", "starting_structure": "a measured one from the Crystallography Open Database"}, "values": {"static_permittivity": 7.97, "electronic_permittivity": 2.93, "ionic_permittivity": 5.04, "refractive_index": 1.71, "principal_refractive_indices": [1.705, 1.715, 1.716], "birefringence": 0.011, "reflectance_below_the_gap": 0.069, "electronic_polarisability_Å3_per_formula_unit": 6.63, "static_permittivity_tensor": [[8.71, 0, 0], [0, 7.77, 0], [0, 0, 7.41]], "electronic_permittivity_tensor": [[2.94, 0, 0], [0, 2.94, 0], [0, 0, 2.91]], "born_charges_e": [{"site": "Li", "mean": 1.11, "tensor": [[1.0, -0.21, 0.04], [-0.15, 1.04, -0.09], [0.01, -0.04, 1.3]]}, {"site": "Co", "mean": 2.3, "tensor": [[2.46, 0, 0.09], [0, 2.41, 0], [0.12, 0, 2.03]]}, {"site": "P", "mean": 3.43, "tensor": [[3.49, 0, -0.1], [0, 3.41, 0], [0.19, 0, 3.38]]}, {"site": "O1", "mean": -1.7, "tensor": [[-2.49, 0, -0.19], [0, -1.23, 0], [-0.04, 0, -1.38]]}, {"site": "O2", "mean": -1.64, "tensor": [[-1.39, 0, 0.21], [0, -1.16, 0], [0.21, 0, -2.38]]}, {"site": "O3", "mean": -1.75, "tensor": [[-1.54, 0.35, 0.31], [0.43, -2.24, -0.07], [0.3, 0.02, -1.48]]}], "infrared_active_frequencies_cm-1": [143, 176, 191, 194, 201, 203, 218, 242, 243, 245, 254, 274, 296, 303, 346, 349, 355, 425, 457, 468, 480, 493, 503, 535, 568, 569, 632, 643, 934, 935, 936, 1020, 1074, 1102, 1133], "permittivity_that_each_adds": [0.14, 0.08, 0.67, 0.0, 0.03, 0.06, 0.02, 1.35, 0.16, 0.09, 0.36, 0.01, 0.03, 0.04, 0.1, 0.02, 0.47, 0.23, 0.09, 0.08, 0.06, 0.13, 0.01, 0.07, 0.01, 0.06, 0.05, 0.03, 0.24, 0.0, 0.0, 0.19, 0.13, 0.0, 0.01], "other_optical_frequencies_cm-1": [102, 104, 112, 154, 158, 164, 167, 167, 180, 186, 195, 219, 225, 228, 234, 248, 251, 255, 281, 293, 306, 308, 320, 331, 401, 423, 433, 438, 450, 454, 537, 569, 577, 580, 587, 626, 642, 940, 940, 940, 970, 977, 996, 1009, 1075, 1089], "highest_polar_longitudinal_frequency_cm-1": 1176}, "ground_state": {"method": "r²SCAN+U", "program": "dft", "energy_above_hull_meV_per_atom": 0, "magnetic_order": "antiferromagnetic"}, "notes_on_the_results": {"notes": ["Of the 5.04 that the ions add to the mean permittivity, 1.35 comes from the vibration at 242 cm⁻¹ (kinetic energy 36% Li, 27% O, 26% Co and 12% P), 0.67 from that at 191 cm⁻¹ (73% Li and 19% O) and 0.47 from that at 355 cm⁻¹ (47% Li and 42% O). The lowest vibration that adds 0.1 or more is at 143 cm⁻¹ (53% O, 27% P and 15% Li), and adds 0.14. The polar vibrations' mean frequency, weighted by what each adds and taken over inverse squares, is 263 cm⁻¹.", "The lowest optical vibration's kinetic energy is 52% Co, 36% O and 13% P, and the highest one's 56% O and 42% P.", "The structure's symmetry forbids piezoelectricity.", "For comparison, the crystal was relaxed again and calculated wholly in PBEsol, with a U of 3.32 eV on Co. Its volume there is 0.6% smaller. Its gap on the k-mesh is then 2.71 eV. That gives a mean electronic permittivity of 3.34 and a static one of 8.47, with the lowest vibration at 97 cm⁻¹. That relaxation, and any run in PBEsol with phonons or Berry phases, count in this record's times, but not in its values."]}, "run_times": {"this_property": ["r²SCAN+U finite-difference Γ-point phonons with their ground state (28 atoms, 36 k-points, spin-polarised): 1.7 h on 16 vCPUs (Intel Xeon).", "r²SCAN+U single point with Berry-phase polarisation, 26 runs (28 atoms, 60 k-points, spin-polarised): 13 to 40 s each on 16 vCPUs, summing to 9.1 min.", "HSE06 single point (28 atoms, 12 k-points, spin-polarised): 2.4 min on 16 vCPUs (AMD EPYC).", "HSE06 DFPT permittivity and Born charges with their ground state (28 atoms, 12 k-points, further k-points of its own for the field's response, spin-polarised): 4.7 min on 16 vCPUs (AMD EPYC).", "PBEsol+U single point, 2 runs (28 atoms, 36 k-points, spin-polarised): 38 to 48 s each on 4 vCPUs (Intel Xeon).", "PBEsol+U single point (28 atoms, 144 k-points, spin-polarised): 17 s on 16 vCPUs (AMD EPYC).", "PBEsol+U search for the lowest filling of the orbitals (28 atoms, 12 k-points, spin-polarised, light settings): 2.5 min on 4 vCPUs (Intel Xeon).", "PBEsol+U relaxation (28 atoms, 36 k-points, spin-polarised, 6 steps): 14 s on 16 vCPUs (AMD EPYC).", "PBEsol+U single point with band energies, 2 runs (28 atoms, 144 k-points, spin-polarised): 13 s (bands at 4 k-points) and 44 s (bands at 72 k-points) on 16 vCPUs (AMD EPYC).", "PBEsol+U DFPT Γ-point phonons, permittivity and Born charges with their ground state (28 atoms, 60 k-points, 240-point k-mesh for the field's response in a reduced basis, spin-polarised): 71 min on 16 vCPUs (AMD EPYC).", "Together these used 51 vCPU-hours."]}}